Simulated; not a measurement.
{"formula": "Ba13Sn8Si6As22", "space_group": "I-42m", "property": "point defect", "of": {"defect": "K on Ba's site", "site": ["Ba", "2a", 0, 0, 0]}, "method": {"name": "HSE06 supercell at one k-point, with the atoms held where r²SCAN+rVV10 left them after a search in PBEsol, and corrected for its size", "program": "VASP 6.6.1, with our DFT code for the band gap and the permittivities, and pydefect 0.10.1 for the correction"}, "notes": ["Only the nearest neighbours are listed, so longer bonds may be left out."], "caution": "Some of these results are doubtful; see the notes after them.", "structure": {"cell": {"a": 14.488, "c": 13.624}, "sites": [["Ba", "2a", 0, 0, 0], ["Ba", "8i", 0.1675, 0.1675, 0.326], ["Ba", "16j", 0.1255, 0.367, 0.5844], ["Sn", "16j", 0.0497, 0.2279, 0.8334], ["Si", "4d", 0, 0.5, 0.25], ["Si", "8i", 0.0846, 0.0846, 0.5994], ["As", "4e", 0, 0, 0.2844], ["As", "8g", 0.1868, 0, 0.5], ["As", "8i", 0.1695, 0.1695, 0.9738], ["As", "8i", 0.1791, 0.1791, 0.6981], ["As", "16j", 0.0922, 0.3982, 0.3444]], "relaxed_in": "r²SCAN+rVV10", "starting_structure": "a measured one from the Crystallography Open Database"}, "values": {"host_band_gap_eV": 1.18, "stable_charges": [0, -1], "transition_levels": [{"charges": "0/-1", "above_valence_band_eV": null, "below_conduction_band_eV": null}]}, "ground_state": {"method": "r²SCAN+rVV10", "program": "our DFT code", "energy_above_hull_meV_per_atom": 0, "magnetic_order": "none"}, "notes_on_the_results": {"notes": ["Charges from +1 to −1 were calculated, in a supercell of 49 atoms whose images lie 12.3 Å apart. There, at one mean-value k-point, away from Γ, VASP relaxed eleven defect structures with PBEsol, and then, with r²SCAN+rVV10, the best at each charge that the defect held. A relaxation stops, often at its first step in the second functional, once it is predicted to gain under 4 meV more in the first or 8 meV in the second, and that gain is counted. One that runs out of steps may have up to 50 meV left. The size correction (after Kumagai and Oba) uses a static permittivity taken as 20 to 23 by axis. In our DFT code's perturbation theory with r²SCAN a polar vibration is too near zero in frequency to fix the permittivity, and that vibration is taken as real and very soft. Of three sites it is on the one that is lowest at a charge of −1, by 0.06 and 0.20 eV in PBEsol. Its other charges were started only there, and on another site its levels may differ.", "VASP then ran HSE06 on three of the defect's structures and on the perfect cell, with the atoms held. Those are the states that were stable in r²SCAN or might become so, and the hybrid hasn't tested any other charge. The valence-band top is the perfect cell's highest level, moved by r²SCAN's step from its k-point to the true top, and the gap of 1.2 eV is HSE06's by our DFT code. These values leave out spin–orbit coupling, which narrows the ground state's gap by 0.02 eV.", "A carrier is widely spread in the hybrid. In so small a cell its exchange with itself and the size correction then make its level too deep, so that isn't settled. In our tests such acceptors came out 0.15 to 0.35 eV deeper than measured.", "As the Fermi level rises through the gap, the defect's charge goes from 0 to −1. (0/−1) isn't settled, and came out 0.11 eV above the valence-band top and 1.07 eV below the conduction-band bottom. No positive state was found to be stable in the gap (though the crossing (+1/0) lies only 0.41 eV inside the valence band).", "Counting from the valence-band top, the study from r²SCAN+rVV10's energies, in the same gap, has (0/−1) shallow, about 0.029 eV from the valence-band top by a hydrogen-like model.", "At a charge of −1, it has 6 As at 3.65 to 3.88 Å and 8 Sn at 4.04 Å, where Ba had 6 As at 3.49 to 3.88 Å and 8 Sn at 4.07 Å. At a charge of 0, with one unpaired electron and 35% of the atoms' spin on four As, it has 6 As at 3.65 to 3.90 Å and 8 Sn at 4.04 Å, where Ba had 6 As at 3.49 to 3.88 Å and 8 Sn at 4.07 Å.", "At a charge of 0 a carrier has a wide orbital, which in so small a cell gains up to 0.09 eV too much by exchange with itself, so it may be bound that much less.", "The remaining notes are on the crystal's structure and ground state.", "At its size, the gap in r²SCAN+rVV10 is typically 20 to 40% too narrow, by our tests, and can be under half the real one."], "on_the_method": {"known_error": "Only two deep acceptors' levels were checked, which were 0.06 and 0.13 eV deeper than measured."}}, "run_times": {"this_property": ["Our DFT code, r²SCAN single point (49 atoms, 2×2×2 k-mesh): 42 s on 4 vCPUs (AMD EPYC).", "Our DFT code, r²SCAN single point (49 atoms, 3×3×3 k-mesh): 23 s on 16 vCPUs (AMD EPYC).", "Our DFT code, r²SCAN single point with band energies, 4 runs (49 atoms): from 41 s (3×3×3 k-mesh, bands at 4 k-points) to 87 s (2×2×2 k-mesh, bands at 30 k-points) on 16 vCPUs, summing to 4.3 min.", "Our DFT code, HSE06 single point with band energies (49 atoms, 4 k-points, bands at 1 k-point): 15 min on 32 vCPUs (Intel Xeon).", "Our DFT code, r²SCAN DFPT Γ-point phonons, permittivity and Born charges with their ground state (49 atoms, 3×3×3 k-mesh, further k-points of its own for the field's response): 40 min on 16 vCPUs (Intel Xeon).", "Our DFT code, r²SCAN DFPT Γ-point phonons with their ground state (49 atoms, 4×4×4 k-mesh): 44 min on 16 vCPUs (Intel Xeon).", "pydefect, finite-size charge corrections, 12 runs: 2 s each on 4 vCPUs (AMD EPYC), summing to 24 s.", "Its runs, timed or not, include those on the perfect crystal, and the semilocal search for the defect's structures."]}}